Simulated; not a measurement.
{"formula": "Ni3VSb2(PO4)6", "space_group": "R3", "property": "altermagnetism and spin splitting", "method": {"name": "r²SCAN+U (U = 2.4 eV on Ni and 1 eV on V)", "program": "dft", "known_error": "Its classing of a given order agreed with a second analysis for all 137 antiferromagnets in our tests, so it is as sure as the calculated order and structure."}, "notes": ["The values leave out spin–orbit coupling.", "The remaining notes are on the crystal's structure and ground state.", "In our tests on oxides of divalent Mn or Ni, the gap in r²SCAN with a U was mostly too narrow, by up to 1.8 eV.", "r²SCAN+U can choose the wrong magnetic order, or give one to a crystal that really has none."], "values": {"is_altermagnet": false, "largest_spin_moment_within_a_sphere_μB": 1.75}, "structure": {"cell": {"a": 8.561, "c": 21.573}, "sites": [["Ni", "3a", 0, 0, 0], ["Ni", "3a", 0, 0, 0.1989], ["Ni", "3a", 0, 0, 0.4937], ["V", "3a", 0, 0, 0.7036], ["Sb", "3a", 0, 0, 0.3513], ["Sb", "3a", 0, 0, 0.8667], ["P", "9b", 0.0384, 0.6653, 0.7599], ["P", "9b", 0.0486, 0.3778, 0.2635], ["O", "9b", -0.0097, 0.1982, 0.5366], ["O", "9b", 0.0085, 0.1858, 0.6541], ["O", "9b", 0.0139, 0.836, 0.7539], ["O", "9b", 0.0281, 0.811, 0.035], ["O", "9b", 0.0249, 0.1871, 0.2731], ["O", "9b", 0.1344, 0.6874, 0.8203], ["O", "9b", 0.1591, 0.6619, 0.0926], ["O", "9b", 0.1681, 0.4799, 0.5962]], "relaxed_in": "r²SCAN+U (U = 2.4 eV on Ni and 1 eV on V)", "starting_structure": "a calculated one from the Materials Project"}, "ground_state": {"method": "r²SCAN+U", "program": "dft", "energy_above_hull_meV_per_atom": 122, "magnetic_order": "antiferromagnetic"}, "notes_on_the_results": {"notes": ["In the calculated order, spins are parallel out to 4.29 Å, and opposed in all of the Ni2–Ni3 pairs at 5.01 Å and in all of the Ni1–Ni2 pairs at 5.73 Å. An element's sites are numbered as they come in the structure. The real crystal's pattern can be another.", "It isn't an altermagnet, since a translation takes one spin's atoms to the other's, which makes the two spins' bands the same at every k-point. None of the orders that were searched is one."]}}